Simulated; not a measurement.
{"formula": "CsGa2PaBr8", "space_group": "P-1", "property": "orbital make-up of the electronic states", "method": {"name": "r²SCAN+rVV10, with Löwdin's projections of the states", "program": "our DFT code", "known_error": "In our tests on 61 crystals, our DFT code and VASP agreed within 0.05 eV on a centre and 1 point on a share nine times in ten, but another choice of orbitals often changes a share by 10 to 60% of itself, and typically moves a centre by 0.1 eV, or by 0.3 for an early metal's d and 0.7 for a metal's p."}, "notes": ["Our DFT code projects the states on free atoms' orbitals, made orthogonal by Löwdin's method, and our own script averages over energy, so counts and shares are approximate.", "A shell's centre is the mean energy of the middle 80% of its filled states, over all its element's atoms, and its marks are the means around their 10% and 90% points. Its count includes its share of the bonds, so a formally empty shell has one too.", "Energies are from the valence-band top, and states are counted down to −12 eV, or −17 for Cs 5p, Ga 4s, Ga 4p, Pa 6d and Br 4p. A shell may have gaps between its marks, so its centre is a mean and needn't be a level. Weight in a distant band can pull a mark far out, and the centre too.", "In reality the 5f states of Pa are much changed by spin–orbit coupling and by correlation, which are left out, so their figures are only a rough guide.", "The shares of the highest filled and the lowest empty state are means over any states that are degenerate with them. Those within 0.3 eV can differ, since a flatter band nearby can outweigh that state.", "The rest of the states lies in shells that aren't named, such as most elements' outer s, or in no orbital, as between the atoms. Most metals' empty p shells aren't projected on, so their neighbours' counts and shares take in part of that weight.", "The empty d shell of Cs isn't projected on, so the other atoms' shares take in part of that weight.", "The d shell of Pa is wide enough to take in part of the neighbours' states, so its weight in the filled states can be too high.", "These states are calculated without spin–orbit coupling, which would split Br 4p and Cs 5p.", "The remaining notes are on the crystal's structure and ground state.", "Few compounds of Pa have been made, so a missing competing phase is likelier than usual.", "Where empty 5f levels set the gap, that in r²SCAN+rVV10 can be far narrower than a hybrid functional's, and we haven't tested it against measurement.", "With spin–orbit coupling a gap in r²SCAN+rVV10 is usually too narrow, so it needn't be nearer the real one than the gap without."], "caution": "The crystal's structure or ground state is in some doubt; see the notes after the results.", "structure": {"cell": {"a": 7.121, "b": 6.92, "c": 9.432, "alpha": 67.13, "beta": 85.09, "gamma": 87.74}, "sites": [["Cs", "1a", 0, 0, 0], ["Ga", "2i", 0.5138, 0.424, 0.2267], ["Pa", "1b", 0, 0, 0.5], ["Br", "2i", 0.0403, 0.3477, 0.227], ["Br", "2i", 0.225, 0.7754, 0.3755], ["Br", "2i", 0.2909, 0.1268, 0.6048], ["Br", "2i", 0.4706, 0.7719, -0.0302]], "relaxed_in": "r²SCAN+rVV10", "starting_structure": "a calculated one from the Alexandria database"}, "values": {"filled_shells": {"Cs 5p": {"electrons_per_atom": 6.0, "centre_eV": -7.84, "lower_mark_eV": -7.9, "upper_mark_eV": -7.8}, "Ga 4s": {"electrons_per_atom": 1.9, "centre_eV": -3.04, "lower_mark_eV": -5.1, "upper_mark_eV": -0.2}, "Ga 4p": {"electrons_per_atom": 1.0, "centre_eV": null, "lower_mark_eV": null, "upper_mark_eV": -0.3}, "Pa 6d": {"electrons_per_atom": 2.6, "centre_eV": null, "lower_mark_eV": null, "upper_mark_eV": -2.9}, "Pa 5f": {"electrons_per_atom": 1.6, "centre_eV": -2.39, "lower_mark_eV": -2.9, "upper_mark_eV": -1.7}, "Br 4p": {"electrons_per_atom": 5.2, "centre_eV": -2.6, "lower_mark_eV": -4.1, "upper_mark_eV": -1.4}}, "shares_within_0.3_eV_of_the_valence_band_top_percent": {"Br 4p": 49, "Ga 4s": 35, "Ga 4p": 13, "Pa 5f": 2, "Pa 6d": 1, "the rest": 1}, "shares_within_0.3_eV_of_the_conduction_band_bottom_percent": {"Pa 5f": 94, "Br 4p": 5, "the rest": 1}, "shares_of_the_highest_filled_state_percent": {"Br 4p": 49, "Ga 4s": 36, "Ga 4p": 11, "Pa 5f": 3, "the rest": 1}, "shares_of_the_lowest_empty_state_percent": {"Pa 5f": 99}}, "ground_state": {"method": "r²SCAN+rVV10", "program": "our DFT code", "energy_above_hull_meV_per_atom": 102, "magnetic_order": "none"}, "notes_on_the_results": {"notes": ["Part of Ga 4p lies far down, among the s bands, which pull its lower mark down to −14.6 eV, and can pull its centre too, which comes out at −3.90 eV, so neither is given as a value.", "Part of Pa 6d lies far down, among the s bands, which pull its lower mark down to −15.1 eV, and can pull its centre too, which comes out at −5.28 eV, so neither is given as a value.", "The highest energy at which Cs 5p holds most of the states is −7.76 eV, and the next band begins 2.50 eV above that.", "The remaining notes are on the crystal's structure and ground state.", "The crystal's relaxation moved far from the starting structure."]}, "run_times": {"this_property": ["Our DFT code, r²SCAN+rVV10 single point with density of states (12 atoms, 80 k-points, 504-point k-mesh for the density of states): 1.8 min on 16 vCPUs (Intel Xeon)."]}}